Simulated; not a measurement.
{"formula": "C12H12Cl4N2O4", "space_group": "C2/c", "property": "refractive index and optical absorption", "method": {"name": "r²SCAN+rVV10 by independent particles, moved to HSE06's gap, without excitons, local fields, phonons or spin–orbit coupling", "program": "dft", "known_error": "In our tests on three crystals of molecules or rare-gas atoms the refractive index was 6 to 9% too high, partly because their relaxed cells are denser than the measured ones."}, "notes": ["Local fields, which are strong in a molecule or a molecular ion, would lower the index most along its bonds, and can halve the birefringence, though they hardly changed a carbonate's.", "The onsets rest on HSE06's gap, which is too narrow in such crystals, and leave out excitons, which lower a real edge and so take back much of that error, or reverse it. In our two tests, that gap lay 0.3 and 0.4 eV above the measured edge of absorption.", "Coordinates of k are in the reciprocal axes of the conventional cell.", "The remaining notes are on the crystal's structure and ground state.", "In a crystal of molecules, the gap in r²SCAN+rVV10 was typically 35 to 45% narrower than by G₀W₀ in our tests."], "structure": {"cell": {"a": 22.035, "b": 5.672, "c": 12.281, "beta": 111.19}, "sites": [["C", "8f", 0.0319, 0.057, 0.244], ["C", "8f", 0.0479, 0.0765, 0.6688], ["C", "8f", 0.1127, 0.0851, 0.6552], ["C", "8f", 0.1759, 0.4513, 0.6768], ["C", "8f", 0.1835, 0.2591, 0.8493], ["C", "8f", 0.2293, 0.4728, 0.8757], ["H", "8f", 0.1058, 0.1167, 0.5639], ["H", "8f", 0.138, 0.0829, 0.1828], ["H", "8f", 0.148, 0.2711, 0.8923], ["H", "8f", 0.2105, 0.0935, 0.8737], ["H", "8f", 0.218, 0.3977, 0.4309], ["H", "8f", 0.2197, 0.0793, 0.0865], ["O", "8f", 0.1626, 0.5004, 0.5743], ["O", "8f", 0.2189, 0.419, 0.2636], ["N", "8f", 0.1524, 0.2738, 0.7234], ["Cl", "8f", 0.0095, 0.2715, 0.9178], ["Cl", "8f", 0.0875, 0.2504, 0.3379]], "relaxed_in": "r²SCAN+rVV10", "starting_structure": "a measured one from the Crystallography Open Database"}, "values": {"refractive_index_at_long_wavelengths": 1.72, "electronic_permittivity": 2.96, "refractive_index_at_589_nm": 1.75, "refractive_index_at_589_nm_by_polarisation": {"at 7° from a": 1.69, "along b": 1.76, "nearly perpendicular to the ab plane": 1.8}, "birefringence_at_long_wavelengths": 0.103, "birefringence_at_589_nm": 0.115, "abbe_number": 35, "onset_of_direct_absorption_at_1_per_μm_eV": 5.04, "onset_above_band_gap_eV": 0.03, "onset_of_direct_absorption_at_10_per_μm_eV": 5.06, "direct_absorption_at_589_nm_per_μm": 0, "efficiency_of_an_ideal_solar_cell_0.5_μm_thick_by_direct_absorption_percent": 0.0}, "ground_state": {"method": "r²SCAN+rVV10", "program": "dft", "energy_above_hull_meV_per_atom": 303, "magnetic_order": "none"}, "notes_on_the_results": {"notes": ["Every transition is moved up by 0.98 eV, which makes the least direct gap 5.04 eV, as in HSE06. The band gap in HSE06 is 5.00 eV, and without phonons nothing is absorbed between the two.", "The transition across r²SCAN+rVV10's least direct gap, at a point near k = (0.04, 0, 0.21), is weak: its Kane energy 2|p|²/m is 0.68 eV, as a mean over polarisations. That is summed over the 2 transitions within about 0.03 eV of the lowest. The first transition at that point whose mean Kane energy is 1 eV or more lies 2.27 eV higher. But absorption is strong just above that gap, so the transition across the least direct gap doesn't describe the edge.", "Some polarisation reaches 1 per μm at 5.04 eV, and at 5.14 eV all of them do, a spread of 0.11 eV. The first polarisation lies at 4° from c and the last nearly perpendicular to the bc plane, 87° apart.", "Up to 12 eV, the mean ε₂, smoothed by 0.1 eV, has 5 peaks, of which the lowest in energy and the most prominent are 3.2 at 5.2 eV, 2.7 at 7.5 eV, 2.7 at 8.7 eV and 2.8 at 10.3 eV.", "The remaining notes are on the crystal's structure and ground state.", "Its volume ends 6% smaller than in the measured structure from which it began. The calculation leaves out thermal and zero-point expansion."]}, "run_times": {"this_property": ["HSE06 single point with band energies (68 atoms, 10 k-points, bands at 8 k-points): 44 s on 32 vCPUs (AMD EPYC).", "r²SCAN+rVV10 single point with independent-particle optics (68 atoms, 24 k-points, 12-point k-mesh for the optics, 291 bands, k·p interpolation between the k-points): 49 s on 16 vCPUs (Intel Xeon).", "r²SCAN+rVV10 single point with independent-particle optics (68 atoms, 24 k-points, 1 k-point for the optics, 105 empty bands): 22 s on 16 vCPUs (AMD EPYC).", "Together these used 42 vCPU-minutes."]}}